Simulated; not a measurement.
{"step": "SiCH3* → CH3* + Si*", "face": "δ-Ni₂Si(100)", "about": "Part of a network of reactions for the thermal atomic layer deposition of Ni2Si on itself. The slab was cut from the crystal at rev-vdW-DF2's lattice (a = 5.016, b = 3.715, c = 7.040 Å), and is 6.9 Å thick, with its lowest 44% of atoms held and Ni outermost. In rev-vdW-DF2 it had the lowest surface energy, by only 1 to 3%, of 57 endings of 9 low-index faces that aren't polar, each in its smallest cell, at chemical potentials midway between those of the film's equilibria with its two neighbouring solids. In rev-vdW-DF2's tests of this slab with Cl, CO and an adatom, a finer k-mesh than the energies' moved an energy of adsorption by up to 0.007 eV (0.5%), a wider cell (where the site was the same) by 0.009 eV (0.7%), and more held layers by 0.07 eV (5.0%), where the percentages are of those energies' mean size. The film is taken to be this form of the crystal, though it may grow in another, or be amorphous.", "method": "Plane-wave PAW DFT in our DFT code. rev-vdW-DF2 made the structures and vibrations, from starts that learned potentials proposed, and r²SCAN+rVV10, optB88-vdW and RPBE are single points on those structures. optB88-vdW is close kin to rev-vdW-DF2, so their agreement shows little, and RPBE has no dispersion, so it binds large fragments too weakly. A star marks what is adsorbed. Each fragment is alone in its cell on a clean face, where a film that grows is crowded and rough. Energies are electronic, with no zero-point energy unless they say so. The slab is Ni48Si24, with its lowest 32 atoms held, in a cell of 1.05 nm² by 22.5 Å, with a dipole correction. Its k-mesh is 2×2 shifted for structures and 3×3 for energies, which are extrapolated from a Gaussian smearing of 0.2 eV. Each energy had a search for lower electronic states. rev-vdW-DF2's also tested for a magnet, and the other methods have spin only where it found one. Wavenumbers are with the slab held still, so by the reduced mass the stretch of a bond to one of its atoms is too low, by up to about half where that atom is much the lighter. Reactants and products are each at their lowest found, and apart, from runs that aren't among those timed here. Atoms count as bonded within 1.22 times the sum of their covalent radii plus 0.1 Å, and hollows of different stacking aren't told apart.", "search": "The learned potential PET-MAD began 18 scans and 40 guesses with the bonds half made, and refined the lowest, which it also tried at 24 other places. Another learned potential climbed from 32 copies of the lowest tops. DFT tried 3 of the lowest paths, and a lower one may exist. Moves between sites and conformers are taken to be faster than the step. One calculator jumped between all these structures, which is the likely cause of any warning on its trajectory's energy.", "known_errors": ["Against 15 barriers of small molecules on Ru, Rh, Ir and NiAl, derived from measurements (three are those of functionals that match molecular beams, one of them RPBE), the mean absolute error was 0.41 eV (46% of the mean size) in rev-vdW-DF2, 0.50 (55%) in r²SCAN+rVV10, 0.35 (39%) in optB88-vdW and 0.16 (18%) in RPBE. On average rev-vdW-DF2 put the 7 from the gas 0.56 eV (77%) too low, the 5 splittings on the surface 0.29 eV (31%) too low and the 3 recombinations 0.28 eV (22%) too high. In rev-vdW-DF2, 29 differences between them of over 0.2 eV (0.87 on average) were 58% off, and 86% had the right sign. So rev-vdW-DF2 missed our pass mark (0.2 eV and 25%, with differences under 50% off and 85% right in sign). RPBE met it. Trends between faces are barely tested. No measured case had a halogen, a precursor or a large ligand, or was on Mo or a silicide.", "A random 162 steps were searched again on PET-MAD alone, about three times as hard and from another seed. In rev-vdW-DF2 its top was over 0.1 eV lower (about 14% of a typical barrier) in 24, and that much higher in 11. Only 10 of the lower ones were converged saddles that lead to the products, and those were at most 0.5 eV lower.", "As a test of the program alone, VASP made r²SCAN+rVV10 single points on the same structures for 1099 steps of smaller fragments without spin. Its barriers differed from our DFT code's by a mean 0.004 eV (0.6% of their mean size), and by at most 0.03."], "outcome": "The top is a saddle that was converged on DFT's forces, with a negative curvature along its mode. DFT relaxations from its two sides gave the structures before and after it. Those could stop at 0.05 eV/Å, so either may be a shelf and no true minimum.", "top_above_the_reactants_eV": {"rev-vdW-DF2": 0.92, "r²SCAN+rVV10": 1.13, "optB88-vdW": 0.92, "RPBE": 0.94, "range": "0.21 eV, 21% of their mean size (0.21 eV without RPBE)"}, "reaction_energy_eV": {"rev-vdW-DF2": 0.39, "r²SCAN+rVV10": 0.52, "optB88-vdW": 0.4, "RPBE": 0.49, "range": "0.13 eV, 29% of their mean size (0.13 eV without RPBE)", "signs": "agree"}, "rates": {"about": "By transition-state theory, at kT/h over the highest in free energy of the top and the two sides, with no tunnelling, diffusion or count of equivalent paths. Where two fragments meet, a constant is per site, and is to be multiplied by both coverages. The adsorbate's atoms vibrate harmonically on a rigid slab, with imaginary modes and those under 50 cm⁻¹ raised to that, which understates the entropy of what is loosely bound.", "°C": [200, 300, 400], "forward": {"rev-vdW-DF2_zero_point_change_to_the_top_eV": -0.05, "rev-vdW-DF2_prefactor_over_the_top_at_300_°C_per_s": "5.1e+12", "log10_rate_constant_per_s": {"rev-vdW-DF2": [3.4, 5.0, 6.2], "r²SCAN+rVV10": [1.1, 3.2, 4.6], "optB88-vdW": [3.4, 5.1, 6.2], "RPBE": [3.1, 4.8, 6.1], "range": [2.3, 1.9, 1.6], "range_without_RPBE": [2.3, 1.9, 1.6]}}, "backward": {"rev-vdW-DF2_zero_point_change_to_the_top_eV": -0.02, "rev-vdW-DF2_prefactor_over_the_top_at_300_°C_per_s": "2.1e+13", "log10_rate_constant_per_s": {"rev-vdW-DF2": [7.8, 8.8, 9.6], "r²SCAN+rVV10": [7.0, 8.1, 9.0], "optB88-vdW": [8.0, 9.0, 9.7], "RPBE": [8.7, 9.6, 10.2], "range": [1.7, 1.5, 1.2], "range_without_RPBE": [1.0, 0.9, 0.7]}}}, "in_rev-vdW-DF2": {"apart": {"SiCH3*": "Si to 4 Ni and 3 Si", "CH3*": "C to 1 Ni and 1 Si; H to 1 Ni", "Si*": "Si to 4 Ni and 1 Si"}, "along_the_path": {"before": {"eV_against_the_top_on_the_structures_mesh": -0.38, "parting_C1–Si5_Å": 1.92, "bonded": "C to 1 Ni; H to 1 Ni; Si to 3 Ni and 1 Si"}, "top": {"eV_against_the_top_on_the_structures_mesh": 0.0, "parting_C1–Si5_Å": 2.45, "bonded": "C to 1 Ni; Si to 4 Ni and 1 Si"}, "after": {"eV_against_the_top_on_the_structures_mesh": -0.52, "parting_C1–Si5_Å": 3.83, "bonded": "C to 1 Ni and 1 Si; H to 1 Ni; Si to 4 Ni and 1 Si"}}, "at_the_top": {"bonds_to_the_slab_Å": {"C1–Ni(s)": [2.03], "Si5–Ni(s)": [2.27, 2.29, 2.56, 2.63], "Si5–Si(s)": [2.41]}, "own_bonds_Å": {"C1–H2": 1.1, "C1–H3": 1.1, "C1–H4": 1.1}, "bader_charge_e": 0.14, "bader_charges_e": {"C1": -0.29, "H2": 0.04, "H3": 0.02, "H4": 0.01, "Si5": 0.37}, "work_function_eV": {"clean": 4.95, "with_it": 4.82}, "d_band_centre_of_the_bonded_atoms_when_clean_eV": -1.48, "largest_move_of_a_slab_atom_Å": 0.78, "wavenumbers_cm-1": "147i 84 126 131 237 290 396 549 726 1139 1376 1396 2919 2984 3047", "structure_Å": "C1 0.00 0.00 2.16; H2 0.60 -0.92 2.20; H3 -1.04 -0.20 2.43; H4 0.44 0.69 2.89; Si5 -0.23 2.15 1.00; Ni(s) 0.27 0.11 0.15; Si(s) -0.12 2.33 -1.40; Ni(s) -0.52 4.35 -0.40; Ni(s) 1.90 2.01 -0.41; Ni(s) -2.25 2.57 0.02"}}, "notes_on_the_results": {"doubts": ["Si* moves an atom of the slab by 0.76 Å, so it doesn't simply lie on the face as that was cut.", "The top moves an atom of the slab by 0.78 Å, so it doesn't simply lie on the face as that was cut."]}, "run_times": ["a search for a fragment's poses with the learned potential PET-MAD (77 atoms): 162 s on 16 vCPUs (AMD EPYC).", "a search for a step's saddles with the learned potential PET-MAD (77 atoms): 1,070 s on 16 vCPUs (AMD EPYC).", "rev-vdW-DF2 search for a saddle and its ends in our DFT code, with the learned potential PET-MAD choosing the steps, 2 runs (77 atoms): 413 to 455 s each on 16 vCPUs (AMD EPYC).", "rev-vdW-DF2 relaxation of a slab in our DFT code (72 atoms): 23 s on 16 vCPUs (AMD EPYC).", "rev-vdW-DF2 single point on a slab in our DFT code, with a search for lower electronic states, 3 runs (72 to 77 atoms): 21 to 258 s each on 16 vCPUs (AMD EPYC).", "r²SCAN+rVV10 single point on a slab in our DFT code, with a search for lower electronic states, 2 runs (72 to 77 atoms): 89 to 199 s each on 16 vCPUs (AMD EPYC).", "optB88-vdW single point on a slab in our DFT code, with a search for lower electronic states, 2 runs (72 to 77 atoms): 32 to 69 s each on 16 vCPUs (AMD EPYC).", "RPBE single point on a slab in our DFT code, with a search for lower electronic states, 2 runs (72 to 77 atoms): 26 to 28 s each on 16 vCPUs (AMD EPYC).", "searches for saddles and their ends with a learned potential, and not DFT (77 atoms): 21 s on one shared H100.", "rev-vdW-DF2 force constants of an adsorbate by finite differences in our DFT code (77 atoms): 532 s on 16 vCPUs (AMD EPYC)."]}